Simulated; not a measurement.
{"formula": "Mn2OF3", "space_group": "Imma", "property": "electronic permittivity and Born charges", "method": {"name": "HSE06 perturbation theory, with the ions held, on the structure from r²SCAN+U (U = 1.7 eV on Mn), in its magnetic order", "program": "dft", "known_error": "In our tests of HSE06 on 15 magnetic insulators, beside four in which it gave no value or didn't finish, the electronic permittivity was typically 6% from the measured one, and no crystal's mean error was much over 10%, except in two compounds of Eu, whose values were 20 and 51% too high."}, "notes": ["The indices and the reflectance, at normal incidence, hold well below the gap and above the vibrations, and the polarisability is by Clausius and Mossotti's relation. A single permittivity is a mean over directions, and the single index and the reflectance follow from the mean electronic permittivity. The principal indices are listed lowest first, and the birefringence is their spread.", "Tensors have x along a and y in the plane of a and b, and a Born tensor is that of the atom at its site's listed position, with a row for each direction of the field. An element's sites are numbered in the structure's order.", "The structure's stability wasn't tested in HSE06.", "The remaining notes are on the crystal's structure and ground state.", "In our tests on five chlorides and bromides, the gap in r²SCAN with a U was up to 1.5 eV too narrow. We have tested no fluoride, whose gap may be several eV too narrow.", "r²SCAN+U can choose the wrong magnetic order, or give one to a crystal that really has none."], "caution": "Some of these results are doubtful; see the notes after them.", "values": {"electronic_permittivity": 4.11, "refractive_index": 2.03, "principal_refractive_indices": [1.763, 1.995, 2.287], "birefringence": 0.524, "reflectance_below_the_gap": 0.115, "electronic_polarisability_Å3_per_formula_unit": 8.7, "electronic_permittivity_tensor": [[5.23, 0, 0], [0, 3.11, 0], [0, 0, 3.98]], "born_charges_e": [{"site": "Mn1", "mean": 3.4, "tensor": [[5.23, 0, -1.22], [0, 3.0, 0], [-0.15, 0, 1.97]]}, {"site": "Mn2", "mean": 2.55, "tensor": [[2.56, 0, 0], [0, 2.42, 0], [0, 0, 2.67]]}, {"site": "O", "mean": -2.14, "tensor": [[-4.02, 0, 0], [0, -0.94, 0], [0, 0, -1.44]]}, {"site": "F1", "mean": -1.29, "tensor": [[-1.51, 0, 0], [0, -0.7, 0], [0, 0, -1.66]]}, {"site": "F2", "mean": -1.26, "tensor": [[-1.13, 0, 0.11], [0, -1.89, 0], [0.29, 0, -0.77]]}]}, "structure": {"cell": {"a": 6.246, "b": 6.862, "c": 6.685}, "sites": [["Mn", "4c", 0.25, 0.25, 0.25], ["Mn", "4e", 0, 0.25, 0.7109], ["O", "4e", 0, 0.25, 0.4123], ["F", "4e", 0, 0.25, 0.0284], ["F", "8g", 0.25, 0.5436, 0.25]], "relaxed_in": "r²SCAN+U (U = 1.7 eV on Mn)", "starting_structure": "a calculated one from the Materials Project"}, "ground_state": {"method": "r²SCAN+U", "program": "dft", "energy_above_hull_meV_per_atom": 31, "magnetic_order": "ferromagnetic"}, "notes_on_the_results": {"notes": ["Where the gap without exact exchange is narrow or closed, as it is here, HSE06's electronic permittivity can be far off."]}, "run_times": {"this_property": ["HSE06 single point (12 atoms, 4×4×4 k-mesh, spin-polarised): 85 s on 16 vCPUs (Intel Xeon).", "HSE06 DFPT permittivity and Born charges with their ground state (12 atoms, 4×4×4 k-mesh, further k-points of its own for the field's response, spin-polarised): 3.3 min on 32 vCPUs (Intel Xeon).", "Together these used 2.1 vCPU-hours."]}}